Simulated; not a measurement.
{"formula": "SiO2", "space_group": "P6_322", "property": "spin–orbit splittings at the band edges", "method": {"name": "r²SCAN with spin–orbit coupling", "program": "dft", "known_error": "In our tests on 11 semiconductors with no atom heavier than tellurium, r²SCAN's split-off energies were typically 5% under the measured ones (in Carrier and Wei, arXiv:cond-mat/0403409), while its gaps are usually too narrow, and its spin splittings have had only one test against measurement (Sakano et al., arXiv:1205.3005)."}, "notes": ["The bands, and so the gap, were made self-consistent with spin–orbit coupling, with no atom moved.", "Coordinates of k are in the reciprocal axes of the conventional cell.", "The remaining notes are on the crystal's structure and ground state.", "The gap in r²SCAN is typically 20 to 30% too narrow, by our tests."], "caution": "The crystal's structure or ground state is in some doubt; see the notes after the results.", "values": {"r²SCAN_gap_without_the_coupling_eV": 6.17, "r²SCAN_gap_with_the_coupling_eV": 6.17, "valence_top_at": "near k = (0, 0, 0.19)", "conduction_bottom_at": "Γ", "valence_spin_splitting_meV": 12, "conduction_spin_splitting_meV": 0, "conduction_spin_splitting_coefficient_α_eV_Å": "under 0.05"}, "measured": ["Measured on SiO2 (phase not stated): band gap 9.2 eV.", "Measured on SiO2 (hexagonal, P3121): band gap 8.9 eV (direct).", "Measured on SiO2 (phase not stated): band gap 9.0 eV (300 K)."], "structure": {"cell": {"a": 5.036, "c": 8.565}, "sites": [["Si", "4f", "1/3", "2/3", 0.063], ["O", "2c", "1/3", "2/3", 0.25], ["O", "6g", 0.4133, 0, 0]], "relaxed_in": "r²SCAN", "starting_structure": "a calculated one from the Materials Project"}, "ground_state": {"method": "r²SCAN", "program": "dft", "energy_above_hull_meV_per_atom": 13, "magnetic_order": "none"}, "notes_on_the_results": {"notes": ["Without the coupling, neither edge is a threefold level that lies clear of the other bands, so no split-off energy is given.", "Spins at the valence edge: the band's two branches lie 12 meV apart. The edge lies 0.138 Å⁻¹ from Γ, where time reversal makes them meet, and 68 meV higher than the band there. That is more than the splitting, so the edge has been moved by something else, and no Rashba coefficient describes it.", "Spins at the conduction edge: the band's two branches lie within 1 meV of each other. Near Γ they have no splitting that is linear in k, or one with a coefficient under 0.05 eV Å.", "The remaining notes are on the crystal's structure and ground state.", "The crystal lies 13 meV per atom above another structure of this formula, a measured one (COD 9005017) in space group P3_221."]}, "run_times": {"this_property": ["r²SCAN+SOC single point with band energies (12 atoms, 75 k-points, with a search for the band edges): 25 s on 16 vCPUs (AMD EPYC)."]}}